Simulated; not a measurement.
{"material": "amorphous Co₅₃Fe₂₇B₁₂Si₈", "nominal_atomic_percent": {"B": 12.0, "Co": 53.0, "Fe": 27.0, "Si": 8.0}, "how_its_cells_were_made": "The learned potential PET-OMat-S 1.0 cooled 4 melts of about 100 atoms (starting temperature 2600 to 2900 K) at 71 to 80 K/ps, with its pressure corrected to DFT's, to 45% of their starting temperature, and then to 300 K in a few ps. VASP, in r²SCAN at one k-point, with collinear spin from a ferromagnetic start, then relaxed each glass's atoms and volume at 0 K. So fast a quench leaves more disorder than a real glass has, and the composition may really crystallise or unmix.", "cell": "Number 3 of 4. One cell's values scatter about the glass's.", "atoms_in_the_cell": {"B": 12, "Co": 52, "Fe": 27, "Si": 8}, "structure": {"method": "A learned potential's quench, relaxed in r²SCAN by VASP.", "cubic_cell_side_angstrom": 10.147, "positions_angstrom": {"B": [[2.22, 1.62, 2.08], [4.4, 8.12, 7.77], [0.9, 5.05, 4.14], [1.27, 2.37, 8.23], [3.15, 1.05, 6.56], [8.16, 6.69, 3.99], [4.0, 6.04, 4.2], [0.36, 2.86, 6.75], [5.45, 5.92, 5.34], [3.59, 4.52, 2.69], [6.71, 6.31, 9.29], [1.22, 7.53, 7.1]], "Co": [[2.36, 3.01, 6.56], [6.77, 0.82, 5.81], [9.75, 4.94, 2.52], [5.49, 2.72, 0.09], [1.2, 0.89, 6.17], [5.99, 8.39, 9.11], [7.63, 0.86, 3.27], [3.59, 0.97, 0.48], [7.39, 9.32, 1.07], [3.72, 7.97, 3.5], [2.83, 8.02, 1.31], [7.07, 2.97, 4.79], [10.14, 6.8, 4.01], [4.54, 6.62, 9.79], [5.79, 0.54, 9.65], [6.11, 2.16, 7.74], [8.48, 3.14, 6.68], [2.1, 4.37, 8.5], [1.92, 0.5, 8.63], [9.69, 1.26, 7.67], [1.66, 2.41, 0.09], [0.02, 8.98, 7.9], [4.01, 2.61, 2.31], [9.56, 7.08, 6.27], [6.47, 3.0, 2.27], [1.53, 10.09, 1.09], [5.9, 9.33, 3.62], [3.83, 5.16, 6.29], [8.56, 5.89, 0.04], [7.99, 7.59, 8.14], [3.48, 0.11, 2.78], [1.73, 3.5, 2.56], [7.81, 9.96, 8.68], [4.73, 0.18, 7.59], [6.09, 7.03, 3.68], [2.61, 9.04, 6.98], [4.57, 4.38, 8.41], [5.33, 1.63, 3.98], [6.33, 4.42, 6.41], [0.42, 8.94, 5.41], [2.84, 1.82, 4.44], [4.48, 10.09, 5.3], [0.9, 0.74, 3.54], [9.11, 1.17, 5.07], [8.61, 7.47, 2.19], [3.69, 9.1, 9.4], [6.63, 7.11, 1.04], [6.05, 4.88, 0.63], [2.89, 6.7, 7.85], [0.74, 4.57, 0.55], [7.23, 6.77, 5.76], [2.14, 5.98, 2.69]], "Fe": [[6.3, 8.78, 6.61], [8.38, 5.43, 7.45], [3.48, 4.15, 0.56], [0.26, 6.35, 8.69], [8.41, 3.67, 0.71], [7.86, 1.41, 0.99], [4.64, 2.62, 6.01], [0.82, 5.08, 6.41], [9.82, 3.77, 8.72], [5.0, 8.77, 1.34], [7.32, 5.18, 2.69], [2.75, 4.21, 4.55], [1.47, 8.36, 9.5], [5.25, 4.33, 3.97], [0.46, 3.02, 4.68], [9.85, 0.53, 9.87], [1.24, 8.48, 2.98], [0.0, 2.09, 1.75], [8.8, 4.86, 4.9], [6.97, 4.18, 8.77], [3.61, 2.23, 8.56], [5.65, 6.41, 7.54], [8.27, 8.8, 4.22], [4.36, 7.65, 5.75], [4.57, 6.2, 2.01], [0.48, 6.96, 1.23], [2.09, 6.87, 5.16]], "Si": [[9.42, 9.78, 2.13], [8.6, 3.05, 3.16], [2.45, 9.49, 4.72], [9.14, 8.27, 10.01], [8.04, 2.11, 8.96], [2.34, 6.16, 10.1], [5.63, 0.87, 1.83], [8.56, 9.51, 6.49]]}}, "density": {"method": "The volume that VASP's r²SCAN gave after the learned potential's quench.", "known_error": "Against 31 measured amorphous metals it was 3% high on average, and its root-mean-square error in a change was 9%.", "g_per_cm3": 7.83}}